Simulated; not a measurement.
{"material": "amorphous SiO₂/largely crystalline HfO₂ with an oxide layer of 75% Dy and 25% Ca", "family": "dipole layers between amorphous silica and largely crystalline hafnia", "design": {"dopant": "Ca", "codopant": "Dy", "share": 75}, "added_cations_1e14_per_cm2": {"Ca": 1.81, "Dy": 5.44}, "method": "Learned potentials made this structure. NEP89 quenched the two films, and PET-MAD relaxed them, and then, with every mass set to 25 u, melted the middle of the stack at 5000 K, held it at 3200 K for 4.5 ps, cooled it to 1400 K in 9 ps and then to 100 K, and relaxed it. r²SCAN in our DFT code at 500 eV (PAW, Γ point, dipole correction) then relaxed it for up to 12 steps, towards 0.12 eV/Å. Atoms tagged 0 stayed where the potentials put them, and those tagged 2 moved as one body. The undoped stacks' and crystalline oxides' values were calculated beforehand in our DFT code, with the same PAW files. A threshold shift is the vacuum step of a blank, which is the same stack with a layer of HfO₂, less this stack's. The learned potential is poor for open 4f shells, so it melted Y in place of Dy, and only the DFT relaxation tells the two apart. There Dy is trivalent, with its 4f electrons held in the core, so their levels are left out of the gap.", "check_against_measurements": "This method missed its check: for six elements, differences between mean shifts were 0.32 V off, where 0.25 was allowed and predicting no change gives 0.44. That supports a large change's direction, and not its size. The other quantities are unchecked. No measured shift was compared for Ca. Measured with Dy alone, in other stacks: about −0.25 V from a 1 nm cap, of which an unknown share reached the interface (Van Elshocht et al., Journal of Vacuum Science and Technology B 27, 209, 2009).", "limits": "There is no silicon channel, gate metal or fixed charge, and the layer was put at the interface by hand. The potentials have no explicit long-range electrostatics. PET-MAD's energies favour large dipoles more than r²SCAN's do, so it probably exaggerates differences between layers. The slab's free faces can set its gap. The melt's height is fixed by an assumed volume for each oxide, which the added thickness mostly repeats.", "note": "This is one small glass. Its step scatters from glass to glass by 0.6 to 1.2 V, depending on the layer, so only the mean of many is a prediction. A state's shares are as our DFT code divides it among the atoms, and another division would give other shares.", "caution": "Some of these results are doubtful; see the notes after them.", "zero_of_the_shifts": "The blank only adds HfO₂ to HfO₂, which should shift nothing, yet its vacuum step lies 0.26 ± 0.05 V from that of the stack with no layer, for an unknown cause. So the zero of these shifts is unsure by about that much, and those from the blank were mostly more negative than the measured ones.", "threshold_shift_of_all_cells_V": {"mean": -0.595, "standard_error": 0.078, "cells": 128, "mean_from_the_stack_with_no_layer": -0.33}, "r2SCAN": {"vacuum_step_hafnia_less_silica_eV": -0.889, "slab_gap_eV": 4.208, "highest_filled_state_shares": {"O": 0.95, "Si": 0.0, "Hf": 0.04, "Dy": 0.01, "Ca": 0.0}, "lowest_empty_state_shares": {"O": 0.55, "Si": 0.01, "Hf": 0.25, "Dy": 0.11, "Ca": 0.09}, "threshold_shift_V": 0.122, "largest_force_left_eV_per_angstrom": 0.119, "dopants": {"Ca": {"effective_coordination_number": 4.45, "oxygen_bond_angstrom": 2.355, "share_of_its_oxygens_on_Si": 0.4, "share_of_its_oxygens_on_Hf": 0.6}, "Dy": {"effective_coordination_number": 6.01, "oxygen_bond_angstrom": 2.293, "share_of_its_oxygens_on_Si": 0.22, "share_of_its_oxygens_on_Hf": 0.78}}, "Si_O_Si_bridges": 45, "oxygens_on_one_Si": 6, "O_O_bonds": 0}, "structure_from_the_learned_potentials": {"cell_angstrom": [10.5, 10.5, 29.0], "elements": "O Si Si O O Si Si O O Si O O O O O O Si Si O O O O O Si O O O O O Si O O Si Si Si O O O O O Si O Si O O Si O Si O O O O O O Si Si Si O Si O Si O O O O O Si Si Si O O O O O Hf O O O O O Hf O Hf O Hf O O O O Hf O O O O O Hf O Hf Hf O Hf O O Hf Hf O O O O Hf O O Hf O O Hf Hf O Hf Hf O Hf Hf O O O Hf O O O O Hf O Hf O O Hf Hf O O O O O O O Dy O O O Dy Dy Ca O O O Dy O O Dy O O Ca Dy", "tags": "1000100101101101111100110000111110100111001011001001100111001011001001112222122121212212112222211222212112121122122112121111112121122112221111111111111111111111111", "positions_angstrom": [[1.197, 4.065, 10.474], [0.858, 0.258, 6.472], [0.683, 7.931, 6.124], [0.767, 7.976, 7.754], [3.576, 4.431, 14.856], [5.648, 7.048, 6.379], [1.409, 3.101, 6.537], [9.891, 4.671, 16.632], [6.904, 7.275, 5.326], [2.17, 1.484, 11.826], [10.243, 9.501, 12.314], [8.52, 2.298, 8.0], [3.026, 2.321, 12.942], [8.448, 1.634, 12.448], [2.857, 6.079, 7.844], [2.52, 10.454, 12.062], [1.54, 5.302, 11.458], [2.584, 3.567, 13.877], [9.057, 7.67, 10.953], [1.98, 8.851, 10.019], [10.346, 3.455, 6.279], [1.143, 9.414, 5.59], [0.577, 1.792, 11.957], [9.353, 9.256, 11.031], [4.306, 6.373, 5.723], [8.108, 4.556, 6.778], [7.948, 8.412, 7.411], [8.141, 2.042, 5.526], [7.906, 9.953, 11.162], [7.852, 2.722, 9.431], [8.135, 5.358, 11.646], [2.436, 6.278, 10.547], [5.374, 8.082, 10.264], [8.178, 8.204, 5.79], [7.274, 0.855, 11.621], [1.36, 10.481, 7.995], [1.685, 6.778, 5.596], [2.66, 1.917, 10.337], [6.126, 9.224, 9.368], [4.324, 8.757, 11.27], [8.206, 0.493, 6.08], [6.148, 6.028, 7.527], [9.36, 5.343, 12.69], [6.993, 0.261, 7.175], [0.215, 6.037, 12.023], [2.71, 8.956, 11.482], [1.627, 2.932, 8.124], [8.802, 3.104, 6.603], [10.023, 9.612, 9.59], [5.395, 8.51, 7.108], [6.852, 3.969, 9.029], [9.147, 3.005, 10.4], [4.628, 6.919, 9.434], [9.749, 0.4, 6.594], [2.838, 5.842, 6.25], [2.295, 3.265, 9.544], [7.924, 6.603, 10.636], [6.499, 7.236, 11.049], [6.639, 9.308, 7.843], [1.596, 1.596, 5.904], [9.649, 2.549, 11.892], [2.412, 4.269, 5.964], [6.062, 0.682, 12.656], [6.93, 1.667, 10.24], [9.667, 7.594, 5.601], [8.064, 9.692, 5.085], [3.429, 5.879, 9.315], [0.899, 9.18, 8.845], [7.376, 5.182, 8.095], [8.193, 6.138, 9.106], [9.762, 3.806, 12.919], [3.599, 4.254, 9.454], [4.595, 6.579, 22.104], [4.265, 8.329, 23.914], [3.116, 10.079, 23.488], [7.074, 4.829, 23.868], [8.22, 5.876, 18.555], [9.518, 8.332, 23.912], [7.116, 10.082, 21.909], [1.432, 3.024, 14.877], [0.453, 1.329, 22.382], [6.803, 8.273, 17.968], [5.709, 4.828, 22.39], [9.546, 7.869, 16.435], [3.119, 3.079, 23.486], [1.822, 4.834, 23.864], [0.524, 1.36, 20.259], [7.122, 6.573, 21.907], [8.642, 3.07, 18.883], [10.326, 10.342, 19.245], [4.592, 3.079, 22.095], [4.591, 10.082, 22.104], [9.844, 6.583, 22.099], [1.82, 1.329, 23.854], [9.517, 4.834, 23.915], [6.53, 9.958, 19.529], [1.116, 6.298, 18.061], [8.372, 6.58, 23.492], [5.708, 1.331, 22.393], [9.515, 1.325, 23.91], [8.371, 3.08, 23.497], [6.029, 4.812, 20.276], [1.867, 3.083, 21.902], [6.906, 3.108, 19.857], [5.198, 7.871, 16.737], [7.123, 3.08, 21.91], [3.332, 7.889, 19.709], [9.843, 3.083, 22.106], [9.646, 0.784, 17.413], [6.136, 0.63, 14.655], [9.837, 10.079, 22.094], [7.076, 8.329, 23.86], [2.11, 6.385, 19.848], [1.867, 10.076, 21.901], [1.872, 6.579, 21.902], [1.233, 8.004, 16.651], [2.124, 3.048, 19.682], [4.262, 1.334, 23.914], [2.767, 9.753, 19.741], [3.119, 6.578, 23.49], [7.336, 3.91, 15.947], [7.917, 2.285, 16.998], [6.541, 6.586, 19.388], [8.494, 9.678, 19.266], [0.518, 4.881, 20.296], [0.91, 9.413, 15.268], [0.458, 4.833, 22.387], [6.861, 0.691, 17.795], [1.824, 8.331, 23.859], [4.577, 9.894, 18.615], [5.726, 6.47, 15.439], [8.371, 10.079, 23.49], [7.073, 1.334, 23.869], [9.885, 4.708, 18.627], [5.942, 8.25, 20.357], [4.264, 4.825, 23.909], [0.457, 8.333, 22.384], [5.705, 8.33, 22.39], [1.531, 9.876, 18.052], [5.981, 1.356, 20.238], [5.026, 1.823, 15.682], [0.748, 8.673, 20.174], [7.925, 1.013, 15.366], [2.279, 7.948, 12.674], [6.139, 3.095, 18.027], [8.209, 9.584, 16.789], [3.285, 7.992, 16.336], [6.116, 9.361, 15.543], [0.844, 3.276, 18.181], [0.292, 7.984, 13.681], [8.313, 5.973, 15.99], [3.468, 6.705, 14.194], [5.231, 6.162, 17.973], [9.096, 6.285, 13.954], [3.135, 4.757, 19.871], [1.666, 4.539, 16.489], [2.321, 4.809, 12.791], [1.393, 6.571, 15.226], [4.596, 1.498, 17.877], [3.147, 1.341, 19.606], [3.36, 3.338, 17.535], [0.955, 0.981, 16.071], [5.191, 4.365, 16.421]]}, "structure_after_r2SCAN": {"cell_angstrom": [10.5, 10.5, 29.0], "elements": "O Si Si O O Si Si O O Si O O O O O O Si Si O O O O O Si O O O O O Si O O Si Si Si O O O O O Si O Si O O Si O Si O O O O O O Si Si Si O Si O Si O O O O O Si Si Si O O O O O Hf O O O O O Hf O Hf O Hf O O O O Hf O O O O O Hf O Hf Hf O Hf O O Hf Hf O O O O Hf O O Hf O O Hf Hf O Hf Hf O Hf Hf O O O Hf O O O O Hf O Hf O O Hf Hf O O O O O O O Dy O O O Dy Dy Ca O O O Dy O O Dy O O Ca Dy", "tags": "1000100101101101111100110000111110100111001011001001100111001011001001112222122121212212112222211222212112121122122112121111112121122112221111111111111111111111111", "positions_angstrom": [[1.288, 4.058, 10.478], [0.858, 0.258, 6.472], [0.683, 7.931, 6.124], [0.767, 7.976, 7.754], [3.766, 4.467, 14.797], [5.648, 7.048, 6.379], [1.409, 3.101, 6.537], [10.08, 4.761, 16.606], [6.904, 7.275, 5.326], [2.272, 1.496, 11.781], [10.284, 9.468, 12.332], [8.52, 2.298, 8.0], [3.143, 2.345, 12.883], [8.575, 1.59, 12.394], [2.857, 6.079, 7.844], [2.606, 10.464, 12.029], [1.632, 5.303, 11.455], [2.755, 3.597, 13.841], [9.132, 7.638, 10.938], [1.998, 8.85, 10.008], [10.346, 3.455, 6.279], [1.143, 9.414, 5.59], [0.675, 1.796, 11.896], [9.396, 9.226, 11.051], [4.306, 6.373, 5.723], [8.108, 4.556, 6.778], [7.948, 8.412, 7.411], [8.141, 2.042, 5.526], [7.936, 9.902, 11.183], [7.883, 2.736, 9.437], [8.206, 5.352, 11.659], [2.514, 6.277, 10.531], [5.424, 8.062, 10.259], [8.178, 8.204, 5.79], [7.359, 0.835, 11.612], [1.36, 10.481, 7.995], [1.685, 6.778, 5.596], [2.758, 1.917, 10.289], [6.158, 9.218, 9.369], [4.36, 8.729, 11.248], [8.206, 0.493, 6.08], [6.148, 6.028, 7.527], [9.455, 5.332, 12.683], [6.993, 0.261, 7.175], [0.302, 6.019, 12.012], [2.746, 8.953, 11.465], [1.627, 2.932, 8.124], [8.802, 3.104, 6.603], [10.039, 9.614, 9.606], [5.395, 8.51, 7.108], [6.852, 3.969, 9.029], [9.199, 3.036, 10.376], [4.694, 6.898, 9.416], [9.749, 0.4, 6.594], [2.838, 5.842, 6.25], [2.36, 3.266, 9.515], [7.987, 6.586, 10.637], [6.563, 7.229, 11.039], [6.639, 9.308, 7.843], [1.596, 1.596, 5.904], [9.744, 2.548, 11.846], [2.412, 4.269, 5.964], [6.162, 0.718, 12.672], [6.997, 1.652, 10.243], [9.667, 7.594, 5.601], [8.064, 9.692, 5.085], [3.484, 5.874, 9.293], [0.899, 9.18, 8.845], [7.376, 5.182, 8.095], [8.219, 6.117, 9.101], [9.842, 3.786, 12.901], [3.667, 4.248, 9.398], [4.831, 6.71, 22.069], [4.501, 8.459, 23.88], [3.353, 10.21, 23.454], [7.31, 4.96, 23.834], [8.449, 5.979, 18.521], [9.754, 8.463, 23.877], [7.353, 10.213, 21.874], [1.618, 3.066, 14.863], [0.689, 1.46, 22.348], [7.04, 8.363, 17.924], [5.946, 4.959, 22.356], [9.758, 7.953, 16.322], [3.356, 3.209, 23.452], [2.058, 4.965, 23.83], [0.739, 1.48, 20.214], [7.359, 6.704, 21.872], [8.854, 3.165, 18.848], [10.541, 10.476, 19.18], [4.829, 3.21, 22.061], [4.827, 10.212, 22.07], [10.08, 6.713, 22.064], [2.056, 1.46, 23.82], [9.754, 4.965, 23.88], [6.748, 10.079, 19.484], [1.338, 6.401, 18.026], [8.609, 6.71, 23.457], [5.944, 1.462, 22.359], [9.752, 1.456, 23.876], [8.607, 3.211, 23.462], [6.276, 4.94, 20.249], [2.103, 3.214, 21.868], [7.123, 3.233, 19.818], [5.398, 7.96, 16.725], [7.359, 3.21, 21.876], [3.545, 8.009, 19.701], [10.079, 3.214, 22.072], [9.861, 0.887, 17.345], [6.313, 0.692, 14.659], [10.073, 10.21, 22.059], [7.312, 8.46, 23.826], [2.338, 6.489, 19.816], [2.103, 10.207, 21.867], [2.108, 6.709, 21.868], [1.459, 8.088, 16.634], [2.347, 3.164, 19.643], [4.498, 1.464, 23.88], [2.968, 9.871, 19.714], [3.356, 6.709, 23.455], [7.518, 4.012, 15.922], [8.121, 2.385, 16.955], [6.778, 6.709, 19.364], [8.716, 9.798, 19.197], [0.74, 5.001, 20.259], [1.122, 9.457, 15.221], [0.694, 4.964, 22.353], [7.065, 0.797, 17.751], [2.06, 8.462, 23.824], [4.8, 9.993, 18.581], [5.87, 6.55, 15.42], [8.607, 10.209, 23.456], [7.31, 1.464, 23.835], [10.104, 4.799, 18.595], [6.179, 8.371, 20.32], [4.5, 4.956, 23.875], [0.693, 8.464, 22.349], [5.942, 8.461, 22.356], [1.746, 9.98, 17.992], [6.206, 1.477, 20.194], [5.219, 1.905, 15.668], [0.962, 8.824, 20.125], [8.103, 1.106, 15.331], [2.33, 7.956, 12.663], [6.347, 3.2, 18.0], [8.421, 9.683, 16.744], [3.488, 8.089, 16.303], [6.341, 9.424, 15.527], [1.051, 3.379, 18.149], [0.382, 7.984, 13.742], [8.479, 6.062, 16.013], [3.636, 6.773, 14.173], [5.463, 6.259, 17.956], [9.221, 6.275, 13.955], [3.362, 4.87, 19.86], [1.859, 4.611, 16.453], [2.441, 4.832, 12.774], [1.611, 6.628, 15.232], [4.813, 1.608, 17.857], [3.365, 1.457, 19.583], [3.564, 3.462, 17.522], [1.162, 1.028, 15.982], [5.372, 4.463, 16.395]]}, "notes_on_the_results": {"known_limit": "Where our DFT code holds a lanthanide's 4f shell in the core, it uses pslibrary's PAW files with an added f projector. That projector was set by agreement with VASP, so a repeat in VASP isn't wholly independent. "}, "run_times": ["melt and quench of 2 cells with the learned potential PET-MAD, 64 runs (163 atoms): 2,611 to 8,496 s each on 4 vCPUs (AMD EPYC, Intel Xeon).", "r²SCAN relaxation in our DFT code, 128 runs (163 atoms): 133 to 1,072 s each on 16 vCPUs (AMD EPYC, Intel Xeon).", "HSE06 single point in our DFT code, 4 runs (163 atoms): 507 to 1,267 s each on 16 vCPUs (AMD EPYC, Intel Xeon)."]}